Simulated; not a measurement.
{"formula": "Na2NpTeO7", "space_group": "Ama2", "property": "Mössbauer parameters", "of": {"nucleus": "237Np"}, "method": {"name": "r²SCAN", "program": "dft", "known_error": "In our tests its isomer shifts missed 6 measured ones by 6 mm/s on average, of a range of 92."}, "notes": ["The parameters are for atoms at rest. They are calculated with harder PAW data than usual. Velocities are for the γ ray of 59.54 keV. The coupling is eQVzz, for the ground level's tabulated quadrupole moment Q of +3886 mb (Stone, IAEA, INDC(NDS)-0833, 2021).", "The isomer shift is against NpAl₂, from the density at the nucleus by a straight line that is fitted to the measured shifts of 6 sites. So few sites, of which only one is in a metal, make the known error itself unsure. The one of Np(VI) was missed by 16 mm/s when it was left out of the fit. We haven't compared this nucleus's calculated couplings with measured ones.", "Spin–orbit coupling is left out, which can move the gradients at and beside Np and Te. In our tests it moved some heavy elements' by next to nothing, and Bi's in Bi₂Se₃ by over half.", "The gradients are those of the magnetic state, whose order, uneven filling of the orbitals or slight distortion can give a site a gradient or an asymmetry that the structure's symmetry forbids.", "The remaining notes are on the crystal's structure and ground state.", "A partly filled 5f shell has several states in r²SCAN, and a calculation can end in one that is up to 0.1 eV per atom above the lowest, with another gap and another ranking of the magnetic orders.", "The ground state's moments on neptunium are the spins alone, without the orbital moments that spin–orbit coupling brings. The real moments on neptunium, and their order, may be quite different, or they may vanish.", "r²SCAN puts the filled 5f levels of neptunium too high and the empty ones too low, so the real gap may be much wider than r²SCAN's, as it was by 1.5 to 2 eV in our tests of three dioxides.", "With spin–orbit coupling a gap in r²SCAN is usually too narrow, so it needn't be nearer the real one than the gap without.", "r²SCAN can choose the wrong magnetic order, or give one to a crystal that really has none."], "caution": "The crystal's structure or ground state is in some doubt; see the notes after the results.", "structure": {"cell": {"a": 7.505, "b": 10.394, "c": 7.507}, "sites": [["Na", "4a", 0, 0, 0], ["Na", "4b", 0.25, 0.23, 0.2677], ["Np", "4b", 0.25, 0.2397, 0.7554], ["Te", "4a", 0, 0, 0.5242], ["O", "4b", 0.25, 0.0533, 0.529], ["O", "4b", 0.25, 0.1512, 0.9673], ["O", "4b", 0.25, 0.3285, 0.5466], ["O", "8c", 0.0168, 0.3711, 0.2017], ["O", "8c", 0.0454, 0.3785, 0.84]], "relaxed_in": "r²SCAN", "starting_structure": "a guess, made by putting other elements into another crystal's structure, and relaxing or resizing it with learned potentials"}, "values": {"sites": {"Np": {"isomer_shift_mm_per_s": -54, "quadrupole_coupling_mm_per_s": null}}}, "ground_state": {"method": "r²SCAN", "program": "dft", "energy_above_hull_meV_per_atom": 0, "magnetic_order": "antiferromagnetic", "kind_of_order_is_decided_in_this_method": false}, "notes_on_the_results": {"notes": ["At Np the calculation gives a quadrupole coupling eQVzz of +169.12 mm/s, from Vzz = +86.4 towards a neighbouring O and η = 0.28, with Vzz in 10²¹ V/m².", "No quadrupole coupling is given as a value, since the f shell may be partly filled, and this calculation can't be relied on for which of its orbitals are filled.", "No hyperfine field is given, since at Np it usually comes mostly from the 5f electrons' orbital moment, which needs spin–orbit coupling.", "The remaining notes are on the crystal's structure and ground state.", "The magnetic order is undecided, since the lowest states are too close to rank with confidence.", "The gap depends on the order: in r²SCAN and on the same k-points, another state, with a net moment of 1.0 μB per formula unit, has a gap that is 0.06 eV narrower."]}, "run_times": {"this_property": ["r²SCAN single point with electric field gradients (22 atoms, 128 k-points, spin-polarised, 800 eV cutoff): 4.7 min on 16 vCPUs (Intel Xeon)."]}}